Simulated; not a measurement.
{"series": "NH₃ splitting across the bonds of amorphous Si₂N₂O", "what_changes": "the bond", "about": "These values are gathered from the members' own records, and the series may have further members that aren't given here. A pair of members is compared in the methods that have both. The methods disagree on it if two put it in opposite orders, each by more than any stated margin, and it's otherwise too close to tell if one is within that margin. Signs are counted likewise. A percentage is null where the mean size is within the margin. Agreement between methods doesn't show that they're right.", "quantities": [{"quantity": "the lowest top over the free gas, in eV", "methods_and_checks": ["Plane-wave PAW DFT in VASP 6.6.1, at Γ, in periodic amorphous cells with no surface, which a learned potential quenched or annealed and DFT relaxed. The learned potential PET-MAD searched the bonds, and r²SCAN+rVV10 repeated a few. The other methods are single points at its structures. A molecule H–Y splits across a bond M–X, to give M–Y and X–H. It reacts, with no second one to help it, and energies have no zero-point term. A top is a path's highest saddle, and its barrier counts from the lowest minimum found before it, inside the film. A lowest value is among the few bonds that DFT repeated, and a typical one is a mean over about three near the potential's median. Energies over the free gas include the strain of making room in a cell of fixed volume, which a surface would spare, and which can outweigh the bonds' own energies in a dense film or for a large molecule. At a metal, Y usually ends among several cations, of which M is only one and needn't be the nearest, so a film's different bonds can give much the same products. In a silicate X may have no second Si, so that the reaction there cuts no bridge between two Si. These reactions missed our thin check against measurements: the lowest energies of reaction were about 1.1 eV (530%) too low, the measured ones lay between our lowest and typical ones, and one of three orders was wrong. In small molecules all four functionals put such tops about 0.2 eV (15%) under CCSD(T)'s, so their agreement doesn't bound the error. A typical value is also unsure by about 0.2 eV (11 to 27%), from the choice of bonds. In films with a metal, a harder search moved values by up to 0.4 eV (about half their size), and a large molecule's typical ones by far more."], "members": [{"member": "Si–N", "r²SCAN+rVV10": 0.04, "r²SCAN": 0.33, "rev-vdW-DF2": 0.29, "PBE0-D3(BJ)": -0.07}, {"member": "Si–O", "note": "M and X stay bonded.", "r²SCAN+rVV10": 0.25, "r²SCAN": 0.57, "rev-vdW-DF2": 0.29, "PBE0-D3(BJ)": 0.24}], "agreement": {"margin": 0.1, "all methods": {"on_each_member's_sign": {"agree": 1, "disagree": 0, "too_close_to_tell": 1}, "on_each_pair's_order": {"agree": 0, "disagree": 0, "too_close_to_tell": 1}}, "r²SCAN against r²SCAN+rVV10": {"on_each_member's_sign": {"agree": 1, "disagree": 0, "too_close_to_tell": 1}, "on_each_pair's_order": {"agree": 1, "disagree": 0}, "mean_difference": 0.305, "mean_absolute_difference_as_percent_of_the_mean_size": 210.3, "mean_absolute_difference_in_changes_between_members_as_percent_of_their_mean_size": 14.3}, "rev-vdW-DF2 against r²SCAN+rVV10": {"on_each_member's_sign": {"agree": 1, "disagree": 0, "too_close_to_tell": 1}, "on_each_pair's_order": {"agree": 0, "disagree": 0, "too_close_to_tell": 1}, "mean_difference": 0.145, "mean_absolute_difference_as_percent_of_the_mean_size": 100.0, "mean_absolute_difference_in_changes_between_members_as_percent_of_their_mean_size": 100.0}, "PBE0-D3(BJ) against r²SCAN+rVV10": {"on_each_member's_sign": {"agree": 1, "disagree": 0, "too_close_to_tell": 1}, "on_each_pair's_order": {"agree": 1, "disagree": 0}, "mean_difference": -0.06, "mean_absolute_difference_as_percent_of_the_mean_size": 41.4, "mean_absolute_difference_in_changes_between_members_as_percent_of_their_mean_size": 47.6}}}, {"quantity": "the barrier at the bond with the lowest top, in eV", "methods_and_checks": ["Plane-wave PAW DFT in VASP 6.6.1, at Γ, in periodic amorphous cells with no surface, which a learned potential quenched or annealed and DFT relaxed. The learned potential PET-MAD searched the bonds, and r²SCAN+rVV10 repeated a few. The other methods are single points at its structures. A molecule H–Y splits across a bond M–X, to give M–Y and X–H. It reacts, with no second one to help it, and energies have no zero-point term. A top is a path's highest saddle, and its barrier counts from the lowest minimum found before it, inside the film. A lowest value is among the few bonds that DFT repeated, and a typical one is a mean over about three near the potential's median. Energies over the free gas include the strain of making room in a cell of fixed volume, which a surface would spare, and which can outweigh the bonds' own energies in a dense film or for a large molecule. At a metal, Y usually ends among several cations, of which M is only one and needn't be the nearest, so a film's different bonds can give much the same products. In a silicate X may have no second Si, so that the reaction there cuts no bridge between two Si. These reactions missed our thin check against measurements: the lowest energies of reaction were about 1.1 eV (530%) too low, the measured ones lay between our lowest and typical ones, and one of three orders was wrong. In small molecules all four functionals put such tops about 0.2 eV (15%) under CCSD(T)'s, so their agreement doesn't bound the error. A typical value is also unsure by about 0.2 eV (11 to 27%), from the choice of bonds. In films with a metal, a harder search moved values by up to 0.4 eV (about half their size), and a large molecule's typical ones by far more."], "members": [{"member": "Si–N", "r²SCAN+rVV10": 0.45, "r²SCAN": 0.43, "rev-vdW-DF2": 0.55, "PBE0-D3(BJ)": 0.42}, {"member": "Si–O", "note": "M and X stay bonded.", "r²SCAN+rVV10": 1.28, "r²SCAN": 1.28, "rev-vdW-DF2": 1.26, "PBE0-D3(BJ)": 1.28}], "agreement": {"margin": 0.1, "all methods": {"on_each_member's_sign": {"agree": 2, "disagree": 0}, "on_each_pair's_order": {"agree": 1, "disagree": 0}}, "r²SCAN against r²SCAN+rVV10": {"on_each_member's_sign": {"agree": 2, "disagree": 0}, "on_each_pair's_order": {"agree": 1, "disagree": 0}, "mean_difference": -0.01, "mean_absolute_difference_as_percent_of_the_mean_size": 1.2, "mean_absolute_difference_in_changes_between_members_as_percent_of_their_mean_size": 2.4}, "rev-vdW-DF2 against r²SCAN+rVV10": {"on_each_member's_sign": {"agree": 2, "disagree": 0}, "on_each_pair's_order": {"agree": 1, "disagree": 0}, "mean_difference": 0.04, "mean_absolute_difference_as_percent_of_the_mean_size": 6.9, "mean_absolute_difference_in_changes_between_members_as_percent_of_their_mean_size": 14.5}, "PBE0-D3(BJ) against r²SCAN+rVV10": {"on_each_member's_sign": {"agree": 2, "disagree": 0}, "on_each_pair's_order": {"agree": 1, "disagree": 0}, "mean_difference": -0.015, "mean_absolute_difference_as_percent_of_the_mean_size": 1.7, "mean_absolute_difference_in_changes_between_members_as_percent_of_their_mean_size": 3.6}}}, {"quantity": "the lowest energy of reaction, in eV", "methods_and_checks": ["Plane-wave PAW DFT in VASP 6.6.1, at Γ, in periodic amorphous cells with no surface, which a learned potential quenched or annealed and DFT relaxed. The learned potential PET-MAD searched the bonds, and r²SCAN+rVV10 repeated a few. The other methods are single points at its structures. A molecule H–Y splits across a bond M–X, to give M–Y and X–H. It reacts, with no second one to help it, and energies have no zero-point term. A top is a path's highest saddle, and its barrier counts from the lowest minimum found before it, inside the film. A lowest value is among the few bonds that DFT repeated, and a typical one is a mean over about three near the potential's median. Energies over the free gas include the strain of making room in a cell of fixed volume, which a surface would spare, and which can outweigh the bonds' own energies in a dense film or for a large molecule. At a metal, Y usually ends among several cations, of which M is only one and needn't be the nearest, so a film's different bonds can give much the same products. In a silicate X may have no second Si, so that the reaction there cuts no bridge between two Si. These reactions missed our thin check against measurements: the lowest energies of reaction were about 1.1 eV (530%) too low, the measured ones lay between our lowest and typical ones, and one of three orders was wrong. In small molecules all four functionals put such tops about 0.2 eV (15%) under CCSD(T)'s, so their agreement doesn't bound the error. A typical value is also unsure by about 0.2 eV (11 to 27%), from the choice of bonds. In films with a metal, a harder search moved values by up to 0.4 eV (about half their size), and a large molecule's typical ones by far more."], "members": [{"member": "Si–N", "r²SCAN+rVV10": -1.15, "r²SCAN": -0.86, "rev-vdW-DF2": -0.82, "PBE0-D3(BJ)": -1.28}, {"member": "Si–O", "note": "M and X stay bonded.", "r²SCAN+rVV10": -0.35, "r²SCAN": -0.03, "rev-vdW-DF2": -0.24, "PBE0-D3(BJ)": -0.4}], "agreement": {"margin": 0.1, "all methods": {"on_each_member's_sign": {"agree": 1, "disagree": 0, "too_close_to_tell": 1}, "on_each_pair's_order": {"agree": 1, "disagree": 0}}, "r²SCAN against r²SCAN+rVV10": {"on_each_member's_sign": {"agree": 1, "disagree": 0, "too_close_to_tell": 1}, "on_each_pair's_order": {"agree": 1, "disagree": 0}, "mean_difference": 0.305, "mean_absolute_difference_as_percent_of_the_mean_size": 40.7, "mean_absolute_difference_in_changes_between_members_as_percent_of_their_mean_size": 3.8}, "rev-vdW-DF2 against r²SCAN+rVV10": {"on_each_member's_sign": {"agree": 2, "disagree": 0}, "on_each_pair's_order": {"agree": 1, "disagree": 0}, "mean_difference": 0.22, "mean_absolute_difference_as_percent_of_the_mean_size": 29.3, "mean_absolute_difference_in_changes_between_members_as_percent_of_their_mean_size": 27.5}, "PBE0-D3(BJ) against r²SCAN+rVV10": {"on_each_member's_sign": {"agree": 2, "disagree": 0}, "on_each_pair's_order": {"agree": 1, "disagree": 0}, "mean_difference": -0.09, "mean_absolute_difference_as_percent_of_the_mean_size": 12.0, "mean_absolute_difference_in_changes_between_members_as_percent_of_their_mean_size": 10.0}}}, {"quantity": "a typical top over the free gas, in eV", "methods_and_checks": ["Plane-wave PAW DFT in VASP 6.6.1, at Γ, in periodic amorphous cells with no surface, which a learned potential quenched or annealed and DFT relaxed. The learned potential PET-MAD searched the bonds, and r²SCAN+rVV10 repeated a few. The other methods are single points at its structures. A molecule H–Y splits across a bond M–X, to give M–Y and X–H. It reacts, with no second one to help it, and energies have no zero-point term. A top is a path's highest saddle, and its barrier counts from the lowest minimum found before it, inside the film. A lowest value is among the few bonds that DFT repeated, and a typical one is a mean over about three near the potential's median. Energies over the free gas include the strain of making room in a cell of fixed volume, which a surface would spare, and which can outweigh the bonds' own energies in a dense film or for a large molecule. At a metal, Y usually ends among several cations, of which M is only one and needn't be the nearest, so a film's different bonds can give much the same products. In a silicate X may have no second Si, so that the reaction there cuts no bridge between two Si. These reactions missed our thin check against measurements: the lowest energies of reaction were about 1.1 eV (530%) too low, the measured ones lay between our lowest and typical ones, and one of three orders was wrong. In small molecules all four functionals put such tops about 0.2 eV (15%) under CCSD(T)'s, so their agreement doesn't bound the error. A typical value is also unsure by about 0.2 eV (11 to 27%), from the choice of bonds. In films with a metal, a harder search moved values by up to 0.4 eV (about half their size), and a large molecule's typical ones by far more."], "members": [{"member": "Si–N", "note": "It's over 3 bonds. M and X stay bonded at 2 of them. A doubt at one of them: The path's own end is only 0.01 eV under its top, so the way on to the products' lowest form may pass higher.", "r²SCAN+rVV10": 2.7, "r²SCAN": 3.04, "rev-vdW-DF2": 2.67, "PBE0-D3(BJ)": 2.61}, {"member": "Si–O", "note": "It's over 3 bonds. M and X stay bonded at 2 of them. A doubt at one of them: The path's stretches weren't all joined by saddles' own descents, so it may have a further hump.", "r²SCAN+rVV10": 2.9, "r²SCAN": 3.24, "rev-vdW-DF2": 2.85, "PBE0-D3(BJ)": 2.85}], "agreement": {"margin": 0.1, "all methods": {"on_each_member's_sign": {"agree": 2, "disagree": 0}, "on_each_pair's_order": {"agree": 1, "disagree": 0}}, "r²SCAN against r²SCAN+rVV10": {"on_each_member's_sign": {"agree": 2, "disagree": 0}, "on_each_pair's_order": {"agree": 1, "disagree": 0}, "mean_difference": 0.34, "mean_absolute_difference_as_percent_of_the_mean_size": 12.1, "mean_absolute_difference_in_changes_between_members_as_percent_of_their_mean_size": 0.0}, "rev-vdW-DF2 against r²SCAN+rVV10": {"on_each_member's_sign": {"agree": 2, "disagree": 0}, "on_each_pair's_order": {"agree": 1, "disagree": 0}, "mean_difference": -0.04, "mean_absolute_difference_as_percent_of_the_mean_size": 1.4, "mean_absolute_difference_in_changes_between_members_as_percent_of_their_mean_size": 10.0}, "PBE0-D3(BJ) against r²SCAN+rVV10": {"on_each_member's_sign": {"agree": 2, "disagree": 0}, "on_each_pair's_order": {"agree": 1, "disagree": 0}, "mean_difference": -0.07, "mean_absolute_difference_as_percent_of_the_mean_size": 2.5, "mean_absolute_difference_in_changes_between_members_as_percent_of_their_mean_size": 20.0}}}, {"quantity": "a typical barrier, in eV", "methods_and_checks": ["Plane-wave PAW DFT in VASP 6.6.1, at Γ, in periodic amorphous cells with no surface, which a learned potential quenched or annealed and DFT relaxed. The learned potential PET-MAD searched the bonds, and r²SCAN+rVV10 repeated a few. The other methods are single points at its structures. A molecule H–Y splits across a bond M–X, to give M–Y and X–H. It reacts, with no second one to help it, and energies have no zero-point term. A top is a path's highest saddle, and its barrier counts from the lowest minimum found before it, inside the film. A lowest value is among the few bonds that DFT repeated, and a typical one is a mean over about three near the potential's median. Energies over the free gas include the strain of making room in a cell of fixed volume, which a surface would spare, and which can outweigh the bonds' own energies in a dense film or for a large molecule. At a metal, Y usually ends among several cations, of which M is only one and needn't be the nearest, so a film's different bonds can give much the same products. In a silicate X may have no second Si, so that the reaction there cuts no bridge between two Si. These reactions missed our thin check against measurements: the lowest energies of reaction were about 1.1 eV (530%) too low, the measured ones lay between our lowest and typical ones, and one of three orders was wrong. In small molecules all four functionals put such tops about 0.2 eV (15%) under CCSD(T)'s, so their agreement doesn't bound the error. A typical value is also unsure by about 0.2 eV (11 to 27%), from the choice of bonds. In films with a metal, a harder search moved values by up to 0.4 eV (about half their size), and a large molecule's typical ones by far more."], "members": [{"member": "Si–N", "note": "It's over 3 bonds. M and X stay bonded at 2 of them. A doubt at one of them: The path's own end is only 0.01 eV under its top, so the way on to the products' lowest form may pass higher.", "r²SCAN+rVV10": 2.18, "r²SCAN": 2.19, "rev-vdW-DF2": 2.06, "PBE0-D3(BJ)": 2.23}, {"member": "Si–O", "note": "It's over 3 bonds. M and X stay bonded at 2 of them. A doubt at one of them: The path's stretches weren't all joined by saddles' own descents, so it may have a further hump.", "r²SCAN+rVV10": 2.96, "r²SCAN": 2.98, "rev-vdW-DF2": 2.81, "PBE0-D3(BJ)": 3.01}], "agreement": {"margin": 0.1, "all methods": {"on_each_member's_sign": {"agree": 2, "disagree": 0}, "on_each_pair's_order": {"agree": 1, "disagree": 0}}, "r²SCAN against r²SCAN+rVV10": {"on_each_member's_sign": {"agree": 2, "disagree": 0}, "on_each_pair's_order": {"agree": 1, "disagree": 0}, "mean_difference": 0.015, "mean_absolute_difference_as_percent_of_the_mean_size": 0.6, "mean_absolute_difference_in_changes_between_members_as_percent_of_their_mean_size": 1.3}, "rev-vdW-DF2 against r²SCAN+rVV10": {"on_each_member's_sign": {"agree": 2, "disagree": 0}, "on_each_pair's_order": {"agree": 1, "disagree": 0}, "mean_difference": -0.135, "mean_absolute_difference_as_percent_of_the_mean_size": 5.3, "mean_absolute_difference_in_changes_between_members_as_percent_of_their_mean_size": 3.8}, "PBE0-D3(BJ) against r²SCAN+rVV10": {"on_each_member's_sign": {"agree": 2, "disagree": 0}, "on_each_pair's_order": {"agree": 1, "disagree": 0}, "mean_difference": 0.05, "mean_absolute_difference_as_percent_of_the_mean_size": 1.9, "mean_absolute_difference_in_changes_between_members_as_percent_of_their_mean_size": 0.0}}}, {"quantity": "a typical energy of reaction, in eV", "methods_and_checks": ["Plane-wave PAW DFT in VASP 6.6.1, at Γ, in periodic amorphous cells with no surface, which a learned potential quenched or annealed and DFT relaxed. The learned potential PET-MAD searched the bonds, and r²SCAN+rVV10 repeated a few. The other methods are single points at its structures. A molecule H–Y splits across a bond M–X, to give M–Y and X–H. It reacts, with no second one to help it, and energies have no zero-point term. A top is a path's highest saddle, and its barrier counts from the lowest minimum found before it, inside the film. A lowest value is among the few bonds that DFT repeated, and a typical one is a mean over about three near the potential's median. Energies over the free gas include the strain of making room in a cell of fixed volume, which a surface would spare, and which can outweigh the bonds' own energies in a dense film or for a large molecule. At a metal, Y usually ends among several cations, of which M is only one and needn't be the nearest, so a film's different bonds can give much the same products. In a silicate X may have no second Si, so that the reaction there cuts no bridge between two Si. These reactions missed our thin check against measurements: the lowest energies of reaction were about 1.1 eV (530%) too low, the measured ones lay between our lowest and typical ones, and one of three orders was wrong. In small molecules all four functionals put such tops about 0.2 eV (15%) under CCSD(T)'s, so their agreement doesn't bound the error. A typical value is also unsure by about 0.2 eV (11 to 27%), from the choice of bonds. In films with a metal, a harder search moved values by up to 0.4 eV (about half their size), and a large molecule's typical ones by far more."], "members": [{"member": "Si–N", "note": "It's over 3 bonds. M and X stay bonded at 2 of them.", "r²SCAN+rVV10": 1.65, "r²SCAN": 1.98, "rev-vdW-DF2": 1.67, "PBE0-D3(BJ)": 1.49}, {"member": "Si–O", "note": "It's over 3 bonds. M and X stay bonded at 2 of them.", "r²SCAN+rVV10": 1.46, "r²SCAN": 1.79, "rev-vdW-DF2": 1.42, "PBE0-D3(BJ)": 1.35}], "agreement": {"margin": 0.1, "all methods": {"on_each_member's_sign": {"agree": 2, "disagree": 0}, "on_each_pair's_order": {"agree": 1, "disagree": 0}}, "r²SCAN against r²SCAN+rVV10": {"on_each_member's_sign": {"agree": 2, "disagree": 0}, "on_each_pair's_order": {"agree": 1, "disagree": 0}, "mean_difference": 0.33, "mean_absolute_difference_as_percent_of_the_mean_size": 21.2, "mean_absolute_difference_in_changes_between_members_as_percent_of_their_mean_size": 0.0}, "rev-vdW-DF2 against r²SCAN+rVV10": {"on_each_member's_sign": {"agree": 2, "disagree": 0}, "on_each_pair's_order": {"agree": 1, "disagree": 0}, "mean_difference": -0.01, "mean_absolute_difference_as_percent_of_the_mean_size": 1.9, "mean_absolute_difference_in_changes_between_members_as_percent_of_their_mean_size": 31.6}, "PBE0-D3(BJ) against r²SCAN+rVV10": {"on_each_member's_sign": {"agree": 2, "disagree": 0}, "on_each_pair's_order": {"agree": 1, "disagree": 0}, "mean_difference": -0.135, "mean_absolute_difference_as_percent_of_the_mean_size": 8.7, "mean_absolute_difference_in_changes_between_members_as_percent_of_their_mean_size": 26.3}}}]}